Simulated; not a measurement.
{"material": "amorphous SiO₂/largely crystalline HfO₂ with an oxide layer of Ho", "family": "dipole layers between amorphous silica and largely crystalline hafnia", "design": {"dopant": "Ho", "codopant": null, "share": 50}, "added_cations_1e14_per_cm2": {"Ho": 7.26}, "method": "Learned potentials made this structure. NEP89 quenched the two films, and PET-MAD relaxed them, and then, with every mass set to 25 u, melted the middle of the stack at 5000 K, held it at 3200 K for 4.5 ps, cooled it to 1400 K in 9 ps and then to 100 K, and relaxed it. r²SCAN in our DFT code at 500 eV (PAW, Γ point, dipole correction) then relaxed it for up to 12 steps, towards 0.12 eV/Å. Atoms tagged 0 stayed where the potentials put them, and those tagged 2 moved as one body. The undoped stacks' and crystalline oxides' values were calculated beforehand in our DFT code, with the same PAW files. A threshold shift is the vacuum step of a blank, which is the same stack with a layer of HfO₂, less this stack's. The learned potential is poor for open 4f shells, so it melted Y in place of Ho, and only the DFT relaxation tells the two apart. There Ho is trivalent, with its 4f electrons held in the core, so their levels are left out of the gap.", "check_against_measurements": "This method missed its check: for six elements, differences between mean shifts were 0.32 V off, where 0.25 was allowed and predicting no change gives 0.44. That supports a large change's direction, and not its size. The other quantities are unchecked. No measured shift was compared for Ho.", "limits": "There is no silicon channel, gate metal or fixed charge, and the layer was put at the interface by hand. The potentials have no explicit long-range electrostatics. PET-MAD's energies favour large dipoles more than r²SCAN's do, so it probably exaggerates differences between layers. The slab's free faces can set its gap. The melt's height is fixed by an assumed volume for each oxide, which the added thickness mostly repeats.", "note": "This is one small glass. Its step scatters from glass to glass by 0.6 to 1.2 V, depending on the layer, so only the mean of many is a prediction. A state's shares are as our DFT code divides it among the atoms, and another division would give other shares.", "caution": "Some of these results are doubtful; see the notes after them.", "zero_of_the_shifts": "The blank only adds HfO₂ to HfO₂, which should shift nothing, yet its vacuum step lies 0.26 ± 0.05 V from that of the stack with no layer, for an unknown cause. So the zero of these shifts is unsure by about that much, and those from the blank were mostly more negative than the measured ones.", "threshold_shift_of_all_cells_V": {"mean": -0.288, "standard_error": 0.065, "cells": 128, "mean_from_the_stack_with_no_layer": -0.023}, "r2SCAN": {"vacuum_step_hafnia_less_silica_eV": -1.459, "slab_gap_eV": 4.461, "highest_filled_state_shares": {"Si": 0.01, "O": 0.96, "Hf": 0.01, "Ho": 0.02}, "lowest_empty_state_shares": {"Si": 0.0, "O": 0.4, "Hf": 0.6, "Ho": 0.0}, "threshold_shift_V": -0.393, "largest_force_left_eV_per_angstrom": 0.116, "dopants": {"Ho": {"effective_coordination_number": 5.78, "oxygen_bond_angstrom": 2.276, "share_of_its_oxygens_on_Si": 0.46, "share_of_its_oxygens_on_Hf": 0.71}}, "Si_O_Si_bridges": 40, "oxygens_on_one_Si": 16, "O_O_bonds": 0}, "structure_from_the_learned_potentials": {"cell_angstrom": [10.5, 10.5, 29.0], "elements": "Si Si Si O O O O O Si O O O O O O O O O Si O Si O O O Si O O O O O Si O Si O O Si Si O Si Si Si O O O Si O O O Si O O Si O Si Si O O O O O O O O Si O O O Si Si O Si Si Hf O O Hf Hf O Hf O O O O O O Hf O Hf O Hf Hf O O Hf Hf O O O O Hf O O Hf O O O O Hf Hf Hf O Hf O O O O O Hf O O O O O Hf O Hf Hf O Hf O O O Hf O Hf O O O O O Hf O O O O Ho Ho O O O Ho O Ho Ho Ho O O O Ho O O O Ho O", "tags": "10100011001001011011010010101011010110001111011001101101000110010101100012212221222112122222121212221112112111221111212111212122111122222121112111111111111111111111", "positions_angstrom": [[4.945, 8.054, 11.404], [5.356, 6.507, 5.792], [5.484, 1.69, 9.133], [4.18, 5.397, 5.631], [1.628, 4.806, 5.56], [1.114, 8.47, 7.726], [4.808, 2.693, 10.194], [7.863, 6.266, 13.445], [8.049, 5.33, 6.004], [6.78, 2.412, 8.457], [8.835, 3.541, 14.072], [6.089, 2.103, 5.94], [2.906, 4.525, 7.855], [2.863, 2.539, 12.116], [0.042, 10.028, 5.927], [7.342, 1.091, 12.084], [9.599, 5.682, 15.625], [6.75, 5.894, 5.199], [2.685, 5.589, 9.093], [5.279, 6.844, 12.464], [1.043, 8.726, 6.134], [5.351, 7.816, 9.828], [2.514, 9.02, 5.575], [9.442, 9.755, 8.26], [0.751, 1.963, 9.351], [4.476, 9.098, 7.478], [3.31, 8.328, 11.406], [7.927, 3.803, 6.512], [2.841, 0.867, 14.426], [8.487, 1.21, 6.709], [0.161, 4.822, 10.316], [2.038, 10.463, 12.223], [0.017, 8.71, 8.884], [2.919, 8.633, 14.705], [3.513, 2.834, 5.918], [3.136, 1.083, 12.838], [9.328, 2.245, 14.956], [0.571, 7.324, 5.474], [4.574, 1.642, 6.291], [4.758, 7.742, 8.312], [3.26, 2.972, 10.569], [10.285, 1.397, 10.502], [5.947, 9.203, 11.933], [5.846, 0.393, 10.018], [0.358, 5.767, 5.912], [2.367, 1.918, 9.666], [0.948, 9.11, 10.17], [5.62, 6.753, 7.375], [9.351, 6.058, 8.438], [1.245, 5.983, 9.827], [9.146, 5.068, 9.68], [4.083, 9.208, 5.897], [3.19, 4.597, 10.333], [2.196, 7.231, 15.11], [9.804, 0.37, 7.131], [9.578, 7.461, 9.214], [4.896, 7.964, 5.173], [0.142, 5.61, 7.533], [4.504, 1.344, 7.896], [10.089, 1.301, 13.861], [5.906, 4.666, 14.021], [0.369, 1.413, 7.836], [4.37, 0.25, 5.474], [6.203, 6.253, 13.67], [9.456, 5.36, 5.177], [0.806, 8.266, 12.656], [3.315, 7.041, 8.478], [1.798, 8.968, 11.544], [6.017, 0.309, 11.657], [8.207, 6.273, 7.324], [3.06, 4.377, 6.232], [7.349, 2.369, 6.921], [6.358, 7.6, 18.438], [9.927, 5.211, 23.771], [6.43, 8.018, 23.826], [8.147, 10.142, 19.662], [1.18, 9.169, 23.395], [9.929, 10.461, 23.772], [8.177, 3.919, 23.4], [2.943, 3.844, 19.909], [1.179, 7.7, 22.005], [1.177, 5.175, 21.813], [2.927, 5.212, 23.766], [4.392, 0.95, 17.881], [8.285, 0.917, 18.011], [2.929, 1.336, 22.296], [2.836, 3.513, 16.521], [8.18, 9.168, 23.4], [6.425, 2.769, 23.827], [6.428, 1.332, 22.302], [1.178, 3.92, 23.395], [8.176, 2.448, 22.013], [8.724, 3.548, 18.736], [2.929, 6.586, 22.297], [8.118, 5.199, 19.691], [4.687, 10.425, 21.814], [6.37, 9.041, 19.86], [2.929, 8.022, 23.822], [4.684, 5.176, 21.815], [4.679, 3.919, 23.397], [1.299, 1.035, 18.099], [6.483, 3.939, 19.962], [10.029, 2.107, 18.279], [8.179, 7.698, 22.011], [4.609, 8.785, 17.876], [2.914, 6.38, 20.082], [8.178, 5.172, 21.816], [2.938, 7.555, 18.342], [1.238, 10.117, 19.573], [2.929, 2.484, 18.347], [4.681, 7.7, 22.008], [9.926, 1.333, 22.299], [6.083, 9.913, 15.419], [2.985, 9.035, 19.875], [0.678, 7.782, 15.399], [6.396, 6.434, 20.166], [8.178, 10.423, 21.817], [7.772, 4.936, 15.217], [6.428, 5.21, 23.774], [0.924, 3.592, 18.46], [7.787, 8.965, 17.785], [6.172, 6.658, 15.305], [1.177, 10.425, 21.813], [7.8, 10.28, 16.206], [9.932, 8.021, 23.823], [4.629, 10.281, 19.612], [4.682, 9.169, 23.397], [1.176, 2.448, 22.006], [1.267, 5.12, 19.743], [6.751, 4.098, 16.65], [6.409, 1.048, 20.058], [1.14, 6.235, 18.058], [6.43, 6.583, 22.3], [4.679, 2.45, 22.007], [9.928, 6.584, 22.298], [6.429, 10.459, 23.776], [2.93, 10.462, 23.765], [8.045, 6.455, 18.119], [2.926, 2.772, 23.821], [9.935, 1.125, 20.103], [4.732, 4.891, 19.742], [4.794, 6.2, 18.158], [9.929, 2.771, 23.824], [9.947, 5.973, 20.206], [7.963, 1.634, 15.533], [1.045, 4.682, 16.34], [4.133, 10.119, 15.945], [2.981, 1.098, 20.118], [3.044, 6.62, 16.368], [1.489, 8.862, 17.857], [6.637, 2.552, 18.316], [9.904, 9.113, 19.433], [4.69, 4.875, 16.209], [10.232, 6.33, 13.454], [0.871, 9.863, 14.364], [10.255, 2.705, 16.216], [0.59, 3.568, 9.425], [9.516, 9.55, 15.678], [9.951, 7.872, 17.365], [4.673, 0.78, 12.466], [10.42, 4.657, 11.892], [1.791, 5.848, 14.309], [9.119, 2.242, 12.042], [4.699, 3.554, 18.181]]}, "structure_after_r2SCAN": {"cell_angstrom": [10.5, 10.5, 29.0], "elements": "Si Si Si O O O O O Si O O O O O O O O O Si O Si O O O Si O O O O O Si O Si O O Si Si O Si Si Si O O O Si O O O Si O O Si O Si Si O O O O O O O O Si O O O Si Si O Si Si Hf O O Hf Hf O Hf O O O O O O Hf O Hf O Hf Hf O O Hf Hf O O O O Hf O O Hf O O O O Hf Hf Hf O Hf O O O O O Hf O O O O O Hf O Hf Hf O Hf O O O Hf O Hf O O O O O Hf O O O O Ho Ho O O O Ho O Ho Ho Ho O O O Ho O O O Ho O", "tags": "10100011001001011011010010101011010110001111011001101101000110010101100012212221222112122222121212221112112111221111212111212122111122222121112111111111111111111111", "positions_angstrom": [[5.06, 8.088, 11.338], [5.356, 6.507, 5.792], [5.482, 1.7, 9.118], [4.18, 5.397, 5.631], [1.628, 4.806, 5.56], [1.114, 8.47, 7.726], [4.851, 2.731, 10.179], [8.042, 6.39, 13.352], [8.049, 5.33, 6.004], [6.78, 2.412, 8.457], [8.822, 3.528, 13.904], [6.089, 2.103, 5.94], [2.906, 4.525, 7.855], [2.956, 2.571, 12.107], [0.042, 10.028, 5.927], [7.389, 1.168, 11.932], [9.953, 5.643, 15.271], [6.75, 5.894, 5.199], [2.702, 5.595, 9.082], [5.403, 6.934, 12.453], [1.043, 8.726, 6.134], [5.449, 7.789, 9.778], [2.514, 9.02, 5.575], [9.442, 9.755, 8.26], [0.803, 1.955, 9.321], [4.476, 9.098, 7.478], [3.432, 8.358, 11.243], [7.927, 3.803, 6.512], [2.895, 0.761, 14.298], [8.487, 1.21, 6.709], [0.187, 4.79, 10.253], [2.18, 10.492, 12.034], [0.017, 8.71, 8.884], [3.196, 8.457, 14.171], [3.513, 2.834, 5.918], [3.223, 1.084, 12.742], [9.352, 2.172, 14.63], [0.571, 7.324, 5.474], [4.574, 1.642, 6.291], [4.758, 7.742, 8.312], [3.308, 3.015, 10.554], [10.355, 1.367, 10.455], [6.064, 9.237, 11.852], [5.799, 0.382, 9.972], [0.358, 5.767, 5.912], [2.415, 1.962, 9.655], [1.023, 9.195, 10.056], [5.62, 6.753, 7.375], [9.351, 6.058, 8.438], [1.258, 5.972, 9.81], [9.155, 5.046, 9.66], [4.083, 9.208, 5.897], [3.229, 4.634, 10.327], [2.475, 7.048, 14.553], [9.804, 0.37, 7.131], [9.597, 7.451, 9.237], [4.896, 7.964, 5.173], [0.142, 5.61, 7.533], [4.504, 1.344, 7.896], [10.071, 1.248, 13.498], [6.072, 4.783, 13.842], [0.369, 1.413, 7.836], [4.37, 0.25, 5.474], [6.409, 6.353, 13.591], [9.456, 5.36, 5.177], [0.932, 8.281, 12.424], [3.315, 7.041, 8.478], [1.936, 9.003, 11.363], [6.087, 0.336, 11.589], [8.207, 6.273, 7.324], [3.06, 4.377, 6.232], [7.349, 2.369, 6.921], [6.566, 7.242, 17.61], [10.186, 4.892, 23.123], [6.689, 7.699, 23.178], [8.377, 9.727, 19.069], [1.44, 8.85, 22.748], [10.188, 10.142, 23.124], [8.437, 3.6, 22.752], [3.188, 3.538, 19.31], [1.438, 7.38, 21.357], [1.436, 4.856, 21.165], [3.187, 4.892, 23.119], [4.662, 0.62, 17.277], [8.562, 0.518, 17.513], [3.188, 1.017, 21.649], [3.068, 3.26, 15.97], [8.44, 8.849, 22.752], [6.685, 2.45, 23.179], [6.687, 1.013, 21.654], [1.437, 3.6, 22.747], [8.435, 2.129, 21.366], [8.95, 3.198, 18.136], [3.189, 6.266, 21.649], [8.345, 4.863, 19.036], [4.946, 10.106, 21.166], [6.592, 8.679, 19.115], [3.189, 7.702, 23.174], [4.943, 4.857, 21.167], [4.938, 3.6, 22.749], [1.536, 0.704, 17.44], [6.747, 3.592, 19.345], [10.284, 1.784, 17.723], [8.438, 7.379, 21.363], [4.834, 8.463, 17.211], [3.153, 6.072, 19.476], [8.437, 4.853, 21.169], [3.189, 7.246, 17.748], [1.497, 9.812, 18.963], [3.157, 2.166, 17.762], [4.94, 7.381, 21.361], [10.186, 1.014, 21.652], [6.356, 9.668, 14.856], [3.26, 8.721, 19.265], [1.003, 7.646, 14.955], [6.693, 6.124, 19.449], [8.437, 10.104, 21.169], [8.01, 5.047, 15.18], [6.687, 4.89, 23.126], [1.171, 3.26, 17.911], [8.113, 8.557, 17.153], [6.448, 6.682, 15.287], [1.436, 10.106, 21.165], [8.05, 9.995, 15.682], [10.191, 7.702, 23.175], [4.906, 9.947, 18.98], [4.942, 8.85, 22.75], [1.436, 2.129, 21.358], [1.523, 4.816, 19.117], [6.916, 3.84, 16.219], [6.657, 0.697, 19.449], [1.442, 5.918, 17.423], [6.689, 6.264, 21.653], [4.938, 2.131, 21.36], [10.187, 6.265, 21.651], [6.688, 10.14, 23.128], [3.189, 10.143, 23.118], [8.232, 5.963, 17.278], [3.186, 2.452, 23.173], [10.266, 0.803, 19.51], [4.996, 4.533, 19.128], [4.966, 5.849, 17.577], [10.188, 2.452, 23.176], [10.176, 5.682, 19.52], [8.079, 1.472, 15.319], [1.309, 4.418, 15.721], [4.409, 9.851, 15.408], [3.216, 0.785, 19.48], [3.343, 6.362, 15.746], [1.73, 8.56, 17.293], [6.903, 2.191, 17.683], [10.166, 8.771, 18.868], [4.864, 4.537, 15.725], [10.373, 6.4, 13.192], [1.076, 9.784, 14.096], [10.466, 2.554, 15.745], [0.597, 3.557, 9.337], [9.734, 9.28, 15.112], [10.257, 7.545, 16.803], [4.783, 0.795, 12.475], [10.448, 4.586, 11.817], [1.948, 5.71, 13.754], [9.135, 2.341, 11.834], [4.941, 3.16, 17.621]]}, "notes_on_the_results": {"known_limit": "Where our DFT code holds a lanthanide's 4f shell in the core, it uses pslibrary's PAW files with an added f projector. That projector was set by agreement with VASP, so a repeat in VASP isn't wholly independent. "}, "run_times": ["melt and quench of 2 cells with the learned potential PET-MAD, 64 runs (164 atoms): 2,412 to 5,199 s each on 4 vCPUs (AMD EPYC, Intel Xeon).", "r²SCAN relaxation in our DFT code, 128 runs (164 atoms): 117 to 1,041 s each on 16 vCPUs (AMD EPYC, Intel Xeon).", "HSE06 single point in our DFT code, 4 runs (164 atoms): 493 to 879 s each on 16 vCPUs (AMD EPYC, Intel Xeon)."]}